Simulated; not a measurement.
{"formula": "LiTl2AsBr6", "space_group": "R-3", "property": "band gap", "method": {"name": "HSE06, without phonons or spin–orbit coupling, but for the values that name the coupling", "program": "dft", "known_error": "In our tests on 150 semiconductors to which it gave 1 to 4 eV, HSE06 missed the measured gap by 0.3 eV on average, and was up to about 1 eV too narrow in ionic ones."}, "notes": ["HSE06's band edges were sought on its k-mesh, at points where the ground state's bands lie at or near their edges, and where its own levels pointed to a narrower gap. So a place that symmetry doesn't fix is usually taken from those bands, and is only rough.", "The change that spin–orbit coupling makes to the gap is from HSE06 made self-consistent with it.", "In our tests on five halides of Tl or Pb, HSE06's gap with the coupling was 0.4 to 1.0 eV narrower than the measured one.", "Coordinates of k are in the reciprocal axes of the conventional cell."], "structure": {"cell": {"a": 7.504, "c": 17.758}, "sites": [["Li", "3a", 0, 0, 0], ["Tl", "6c", 0, 0, 0.2498], ["As", "3b", 0, 0, 0.5], ["Br", "18f", 0.0061, 0.4433, 0.2509]], "relaxed_in": "r²SCAN+rVV10", "starting_structure": "a calculated one from the Alexandria database"}, "values": {"band_gap_eV": 3.22, "gap_type": "indirect", "valence_top_at": "near k = (0.13, 0.43, 0.69)", "conduction_bottom_at": "zone-boundary point k = (0.5, 0, 0.5)", "least_direct_gap_eV": 3.54, "least_direct_gap_at": "near k = (0.37, 0.11, 0.33)", "band_gap_with_spin_orbit_eV": 3.18, "least_direct_gap_with_spin_orbit_eV": 3.45}, "ground_state": {"method": "r²SCAN+rVV10", "program": "dft", "energy_above_hull_meV_per_atom": 31, "band_gap_eV": 2.75, "band_gap_with_spin_orbit_eV": 2.71, "magnetic_order": "none"}, "notes_on_the_results": {"notes": ["The remaining notes are on the crystal's structure and ground state.", "The crystal's relaxation began in space group R3 with 10 atoms in the primitive cell, and ended within 0.03 Å of the higher symmetry of space group R-3."]}, "run_times": {"this_property": ["HSE06 single point with band energies, 2 runs (10 atoms): 12 s (16 k-points, bands at 4 k-points) and 29 s (3×3×3 k-mesh, bands at 5 k-points) on 16 vCPUs.", "HSE06+SOC single point with band energies (10 atoms, 16 k-points, bands at 4 k-points): 93 s on 16 vCPUs (AMD EPYC).", "Together these used 36 vCPU-minutes."]}}